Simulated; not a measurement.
{"formula": "C12H13Cl3O", "space_group": "P2_1", "property": "refractive index and optical absorption", "method": {"name": "r²SCAN+rVV10 by independent particles, moved to HSE06's gap, without excitons, local fields, phonons or spin–orbit coupling", "program": "dft", "known_error": "In our tests on three crystals of molecules or rare-gas atoms the refractive index was 6 to 9% too high, partly because their relaxed cells are denser than the measured ones."}, "notes": ["Local fields, which are strong in a molecule or a molecular ion, would lower the index most along its bonds, and can halve the birefringence, though they hardly changed a carbonate's.", "The onsets rest on HSE06's gap, which is too narrow in such crystals, and leave out excitons, which lower a real edge and so take back much of that error, or reverse it. In our two tests, that gap lay 0.3 and 0.4 eV above the measured edge of absorption.", "The remaining notes are on the crystal's structure and ground state.", "In a crystal of molecules, the gap in r²SCAN+rVV10 was typically 35 to 45% narrower than by G₀W₀ in our tests."], "values": {"refractive_index_at_long_wavelengths": 1.73, "electronic_permittivity": 2.98, "refractive_index_at_589_nm": 1.76, "refractive_index_at_589_nm_by_polarisation": {"at 18° from c": 1.66, "along b": 1.78, "at 41° from a": 1.85}, "birefringence_at_long_wavelengths": 0.156, "birefringence_at_589_nm": 0.187, "abbe_number": 27, "onset_of_direct_absorption_at_1_per_μm_eV": 4.33, "onset_above_band_gap_eV": 0.07, "onset_of_direct_absorption_at_10_per_μm_eV": 4.5, "direct_absorption_at_589_nm_per_μm": 0, "efficiency_of_an_ideal_solar_cell_0.5_μm_thick_by_direct_absorption_percent": 0.0}, "structure": {"cell": {"a": 9.88, "b": 6.217, "c": 10.765, "beta": 112.51}, "sites": [["C", "2a", 0.0092, 0, 0.3164], ["C", "2a", 0.1213, 0.8361, 0.3132], ["C", "2a", 0.1508, 0.4341, 0.7448], ["C", "2a", 0.2485, 0.5929, 0.7073], ["C", "2a", 0.2779, 0.9145, 0.3809], ["C", "2a", 0.2924, 0.1217, 0.0615], ["C", "2a", 0.3624, 0.2857, 0.1513], ["C", "2a", 0.3722, 0.9484, 0.0441], ["C", "2a", 0.3907, 0.7389, 0.3981], ["C", "2a", 0.4071, 0.5987, 0.7906], ["C", "2a", 0.4777, 0.4375, 0.8838], ["C", "2a", 0.4885, 0.773, 0.7737], ["H", "2a", 0.0364, 0.0459, 0.421], ["H", "2a", 0.1053, 0.6911, 0.3631], ["H", "2a", 0.1871, 0.4113, 0.8532], ["H", "2a", 0.1751, 0.1277, 0.0059], ["H", "2a", 0.2962, 0.0503, 0.325], ["H", "2a", 0.2877, 0.9747, 0.4795], ["H", "2a", 0.299, 0.4205, 0.1637], ["H", "2a", 0.3166, 0.8209, 0.9749], ["H", "2a", 0.3669, 0.5973, 0.4465], ["H", "2a", 0.3921, 0.6909, 0.3011], ["H", "2a", 0.4175, 0.3002, 0.8976], ["H", "2a", 0.4323, 0.8977, 0.7023], ["H", "2a", 0.5005, 0.7951, 0.4605], ["O", "2a", 0.1934, 0.708, 0.6093], ["Cl", "2a", 0.0215, 0.245, 0.2308], ["Cl", "2a", 0.0842, 0.7512, 0.1415], ["Cl", "2a", 0.1766, 0.1777, 0.6776]], "relaxed_in": "r²SCAN+rVV10", "starting_structure": "a measured one from the Crystallography Open Database"}, "ground_state": {"method": "r²SCAN+rVV10", "program": "dft", "energy_above_hull_meV_per_atom": 159, "magnetic_order": "none"}, "notes_on_the_results": {"notes": ["Every transition is moved up by 0.94 eV, which makes the least direct gap 4.26 eV, as in HSE06. That is also its band gap.", "The transition across r²SCAN+rVV10's least direct gap, at Γ, is weak: its Kane energy 2|p|²/m is 0.03 eV, as a mean over polarisations. The first transition at that point whose mean Kane energy is 1 eV or more lies 0.23 eV higher.", "The polarisations' onsets lie close together: their spread, from where one reaches 1 per μm to where all do, is 0.05 eV.", "Up to 11 eV, the mean ε₂, smoothed by 0.1 eV, has 6 peaks, of which the lowest in energy and the most prominent are 3.6 at 4.7 eV, 3.4 at 6.4 eV, 1.4 at 7.1 eV and 2.8 at 10.6 eV.", "The remaining notes are on the crystal's structure and ground state.", "Its volume ends 8% smaller than in the measured structure from which it began. The calculation leaves out thermal and zero-point expansion."]}, "run_times": {"this_property": ["HSE06 single point with band energies (58 atoms, 12 k-points, bands at 6 k-points): 28 s on 16 vCPUs (AMD EPYC).", "r²SCAN+rVV10 single point with independent-particle optics (58 atoms, 32 k-points, 16-point k-mesh for the optics, 233 bands, k·p interpolation between the k-points): 31 s on 16 vCPUs (AMD EPYC).", "r²SCAN+rVV10 single point with independent-particle optics (58 atoms, 32 k-points, 1 k-point for the optics, 83 empty bands): 26 s on 16 vCPUs (AMD EPYC).", "Together these used 23 vCPU-minutes."]}}